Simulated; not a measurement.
{"material": "amorphous Ge₂₉Se₇₁", "family": "selector and phase-change alloys", "design": {"base": "Se", "second": "Ge", "second_percent": 29, "third": null, "third_percent": 0, "fourth": null, "fourth_percent": 0}, "nominal_atomic_percent": {"Ge": 29.0, "Se": 71.0}, "method": "One cell of this glass, which learned potentials quenched from the melt and DFT then relaxed. One cell's values scatter about the glass's. The melts were cooled under a load, which was chosen to bring six trial glasses near their measured densities. So fast a quench leaves more disorder than a real glass has, and the composition may really crystallise or unmix. VASP then calculated the cells in r²SCAN+rVV10 at one k-point, without spin. A cell counts as relaxed if no force is over 0.15 eV/Å. A learned potential proposes how the ions follow a strain or a field, and directions in which it slides are pinned. That can leave one cell's modulus a fifth too high. The moduli are Voigt's averages, an upper bound. Neighbours are counted within 0.4 Å of the sum of their covalent radii but not across four-membered rings, and their means are over the atoms. The mean bond length averages each kind of bond's median. The formation energy is from the elements' crystals and molecules, whose runs had their own cutoff and k-meshes, with no correction. The electrons' responses are plain r²SCAN's. The spectrum is of independent electrons on a finer mesh, with the empty bands raised by HSE06's shift. Tauc's line is fitted where α is 100,000 to 400,000 per cm. The index is at 1550 nm, from that spectrum alone. The index leaves out the defects' absorption, below the Tauc gap or under 0.25 eV in r²SCAN. A nearly gapless cell's index can be a fifth from the others'.", "check_against_measurements": {"summary": "Against measurements on chalcogenide films and glasses, this method's mean error, and its root-mean-square error in a change, were: density 3% low and 4% (32 cases, and 1 with no value); Young's modulus 14% low and 20% (32 cases); index 7% high and 11% (18 cases); dielectric constant κ 4% high and 24% (8 cases, and 2 with no value); Tauc gap 22% low and 29% (27 cases). Over amorphous materials of all sorts, they were 1% high and 2% for 50 bond lengths, and 1% high and 13% for 53 coordination numbers. Between like materials the Tauc gap did no better than predicting no change. There were too few cases to judge dielectric constant κ. No formation energy or thermal conductivity was compared.", "properties": {"density": {"bar": "met", "least_change_taken_as_resolved": "10%"}, "Young's modulus": {"bar": "missed, with an error in a change of 20%, against a bar of 13% and 44% for predicting no change", "least_change_taken_as_resolved": "22%"}, "refractive index": {"bar": "missed, with an error in a change of 11%, against a bar of 3.5% and 22% for predicting no change", "least_change_taken_as_resolved": "13%"}, "mean bond length": {"bar": "missed, with an error in a change of 2.7% among films, against a bar of 2% and 22% for predicting no change", "least_change_taken_as_resolved": "4%"}, "mean coordination number": {"bar": "missed, with an error in a change of 13% (15% among films), against a bar of 10% and 69% for predicting no change", "least_change_taken_as_resolved": "17%"}}, "failed": {"Tauc gap, between like materials": "an error in a change of 29%, against a bar of 9% and 24% for predicting no change"}}, "atoms_in_the_cell": {"Ge": 29, "Se": 71}, "density_g_per_cm3": 4.171, "youngs_modulus_gpa": 15.417, "mean_coordination": 2.58, "mean_bond_length_angstrom": 2.379, "formation_energy_ev_per_atom": -0.179, "static_dielectric_constant": 7.745, "refractive_index": 2.429, "tauc_gap_ev": 1.816, "bulk_modulus_gpa": 11.066, "shear_modulus_gpa": 6.08, "electronic_dielectric_constant": 5.846, "hse06_gap_between_levels_at_gamma_ev": 1.887, "failures": [], "structure_from_the_learned_potential": {"cubic_cell_side_angstrom": 14.431, "positions_angstrom": {"Ge": [[4.139, 12.811, 12.343], [11.805, 1.79, 8.515], [11.351, 11.757, 12.412], [7.055, 5.133, 3.662], [9.567, 9.101, 11.269], [4.137, 3.07, 4.305], [6.043, 1.392, 11.925], [13.972, 5.182, 1.708], [10.46, 14.278, 0.269], [4.62, 11.635, 6.832], [0.028, 7.684, 10.069], [10.527, 14.045, 5.972], [2.854, 13.638, 5.362], [14.092, 1.735, 10.447], [7.184, 3.846, 10.72], [4.356, 6.045, 5.84], [1.238, 7.697, 6.792], [13.049, 7.095, 4.484], [12.934, 2.247, 1.658], [8.206, 7.18, 10.463], [13.774, 14.059, 4.287], [13.424, 12.494, 0.959], [2.507, 1.287, 11.306], [2.425, 11.173, 0.545], [14.137, 6.636, 13.247], [8.12, 11.487, 5.888], [12.951, 5.471, 7.66], [6.998, 10.215, 9.124], [9.727, 7.357, 2.658]], "Se": [[1.685, 2.726, 9.604], [6.833, 0.116, 1.649], [12.031, 1.428, 13.988], [7.415, 12.312, 2.16], [3.362, 2.621, 6.52], [6.535, 2.921, 4.313], [9.737, 13.488, 12.601], [8.471, 13.628, 4.883], [3.203, 5.222, 3.944], [13.564, 12.338, 13.041], [0.554, 3.365, 0.689], [11.822, 0.971, 4.518], [4.425, 10.431, 12.386], [9.806, 10.031, 5.056], [11.985, 2.82, 10.632], [4.021, 2.23, 12.832], [6.066, 11.08, 0.708], [9.759, 0.781, 7.904], [9.082, 5.025, 9.918], [12.644, 6.144, 9.895], [11.895, 12.178, 6.647], [12.132, 3.426, 6.796], [13.673, 4.854, 4.011], [13.456, 0.111, 8.84], [6.809, 7.44, 1.011], [6.371, 1.91, 9.611], [1.251, 5.195, 12.126], [6.414, 6.903, 5.09], [2.49, 11.341, 5.797], [6.387, 13.551, 12.434], [7.687, 10.562, 11.356], [8.232, 11.994, 8.173], [8.938, 1.155, 1.547], [0.838, 5.416, 7.192], [9.44, 5.282, 3.797], [4.642, 14.007, 6.894], [8.362, 9.19, 3.334], [0.063, 14.425, 2.006], [7.555, 8.045, 8.343], [11.699, 11.71, 10.049], [3.567, 7.983, 6.963], [9.049, 7.085, 0.377], [6.049, 10.533, 5.294], [0.496, 0.987, 12.504], [11.778, 7.159, 6.457], [7.661, 2.867, 12.834], [0.946, 0.578, 5.756], [3.735, 13.963, 3.161], [2.137, 6.717, 10.578], [0.291, 9.253, 8.338], [2.219, 9.896, 12.974], [4.673, 4.307, 7.478], [11.906, 8.291, 2.795], [6.381, 6.953, 11.964], [11.184, 12.426, 1.671], [13.24, 11.782, 4.74], [5.339, 5.335, 10.641], [3.209, 13.672, 10.333], [13.77, 8.673, 12.101], [0.437, 10.806, 1.866], [6.145, 5.254, 1.471], [4.17, 10.388, 1.986], [0.603, 8.404, 4.615], [11.673, 4.953, 1.036], [3.052, 1.729, 2.673], [2.87, 13.417, 14.281], [4.662, 10.677, 9.009], [11.093, 9.495, 9.513], [12.039, 5.436, 13.198], [10.524, 9.725, 13.361], [0.43, 7.223, 0.983]]}}, "structure_relaxed_by_dft": {"cubic_cell_side_angstrom": 14.534, "positions_angstrom": {"Ge": [[4.162, 12.894, 12.462], [11.986, 1.72, 8.557], [11.411, 11.806, 12.536], [7.022, 5.244, 3.671], [9.583, 9.161, 11.361], [4.045, 3.188, 4.264], [6.052, 1.37, 12.054], [14.013, 5.222, 1.692], [10.556, 14.357, 0.288], [4.714, 11.782, 6.879], [14.514, 7.697, 10.087], [10.706, 14.091, 5.96], [2.897, 13.788, 5.416], [14.211, 1.716, 10.576], [7.197, 3.864, 10.884], [4.326, 6.148, 5.847], [1.2, 7.781, 6.814], [13.106, 7.125, 4.527], [13.075, 2.224, 1.696], [8.228, 7.24, 10.552], [13.936, 14.158, 4.273], [13.538, 12.593, 0.973], [2.526, 1.29, 11.457], [2.462, 11.291, 0.615], [14.236, 6.679, 13.294], [8.252, 11.546, 5.927], [13.085, 5.443, 7.692], [7.069, 10.305, 9.164], [9.76, 7.39, 2.707]], "Se": [[1.712, 2.704, 9.723], [6.944, 0.032, 1.855], [12.133, 1.406, 14.131], [7.516, 12.28, 2.162], [3.279, 2.74, 6.483], [6.434, 2.993, 4.169], [9.828, 13.561, 12.724], [8.643, 13.667, 4.877], [3.162, 5.38, 3.931], [13.645, 12.357, 13.161], [0.544, 3.416, 0.692], [11.96, 0.936, 4.475], [4.381, 10.496, 12.456], [9.912, 10.072, 5.059], [12.08, 2.788, 10.67], [4.04, 2.208, 13.004], [6.125, 11.165, 0.647], [9.947, 0.727, 7.895], [9.102, 5.068, 10.101], [12.726, 6.118, 9.923], [12.144, 12.301, 6.671], [12.454, 3.319, 6.83], [13.721, 4.897, 4.003], [13.612, 0.041, 8.995], [6.9, 7.652, 1.015], [6.309, 1.96, 9.742], [1.263, 5.262, 12.174], [6.438, 6.966, 5.187], [2.6, 11.459, 5.807], [6.417, 13.638, 12.581], [7.718, 10.657, 11.415], [8.363, 12.051, 8.221], [9.019, 1.141, 1.519], [0.858, 5.48, 7.184], [9.424, 5.291, 3.792], [4.697, 14.158, 6.942], [8.398, 9.231, 3.382], [0.122, 14.532, 1.981], [7.575, 8.102, 8.414], [11.716, 11.779, 10.159], [3.528, 8.104, 6.954], [9.13, 7.138, 0.413], [6.149, 10.639, 5.367], [0.507, 0.99, 12.651], [11.853, 7.117, 6.518], [7.726, 2.799, 12.95], [0.953, 0.585, 5.801], [3.822, 14.22, 3.246], [2.103, 6.777, 10.594], [0.237, 9.308, 8.375], [2.194, 10.01, 13.148], [4.663, 4.371, 7.44], [11.939, 8.324, 2.861], [6.391, 7.062, 12.055], [11.299, 12.526, 1.706], [13.439, 11.872, 4.733], [5.353, 5.352, 10.844], [3.261, 13.807, 10.456], [13.811, 8.696, 12.121], [0.459, 10.953, 1.953], [6.121, 5.496, 1.488], [4.258, 10.451, 1.956], [0.539, 8.468, 4.641], [11.74, 5.023, 0.954], [2.916, 1.777, 2.699], [2.939, 13.52, 14.426], [4.745, 10.82, 9.053], [11.151, 9.557, 9.63], [12.227, 5.337, 13.206], [10.538, 9.781, 13.46], [0.39, 7.258, 0.949]]}}, "run_times": ["melt and quench on a learned NEP in LAMMPS, and an anneal on PET-MAD-S 1.6, 6 runs (100 atoms): 1,033 to 1,195 s each on 4 vCPUs (AMD EPYC).", "r²SCAN+rVV10 relaxation in VASP, 6 runs (100 atoms): 370 to 1,486 s each on 16 vCPUs (AMD EPYC, Intel Xeon).", "r²SCAN response to a field in VASP, 4 runs (100 atoms): 935 to 3,420 s each on 16 vCPUs (AMD EPYC, Intel Xeon).", "r²SCAN+rVV10 force constants in VASP, 4 runs (100 atoms): 425 to 513 s each on 16 vCPUs (AMD EPYC, Intel Xeon).", "r²SCAN+rVV10 elastic constants in VASP, 6 runs (100 atoms): 825 to 1,074 s each on 16 vCPUs (AMD EPYC, Intel Xeon).", "HSE06 levels in VASP, 4 runs (100 atoms): 151 to 190 s each on 16 vCPUs (Intel Xeon).", "r²SCAN optical spectrum in VASP, 4 runs (100 atoms): 423 to 475 s each on 16 vCPUs (Intel Xeon)."]}